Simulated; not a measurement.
{"formula": "SrAg2SiS4", "space_group": "I222", "property": "relaxed structure and formation energy", "method": {"name": "r²SCAN", "program": "dft", "known_error": "On compounds other than oxides and halides in our tests, it missed measured formation enthalpies by 0.06 eV per atom and volumes by 1.6% on average. Its competing phases and elements may have used any of our builds. Put on one zero, their energies agreed within 0.13 meV per atom in nine of ten, but about one magnetic run in fifty ended in another state."}, "notes": ["A learned potential took the relaxation's first steps, and DFT finished it. No distortion of lower symmetry was looked for, except any that an order of spins or orbitals brings, so the crystal may be unstable against one.", "The hull is built from a list of measured and predicted phases of these elements, in the same method. Most of those were relaxed by a learned potential and then loosely by DFT, which in a few left the potential's cell as it was.", "In our tests the cohesive energies of 22 transition metals missed by 0.4 eV per atom on average, and a compound carries its elements' errors in proportion.", "Our list of phases has no other structure of this formula, so none was compared.", "r²SCAN puts Cu's and Ag's filled d levels too high, so such a compound's gap is typically 0.6 to 1.1 eV too narrow, and can close."], "values": {"formation_energy_eV_per_atom": -1.022, "energy_above_hull_meV_per_atom": 0, "cohesive_energy_eV_per_atom": 4.02, "band_gap_eV": 1.15, "gap_is_direct": false, "least_direct_gap_eV": 1.56, "density_g_per_cm3": 4.34, "volume_Å3_per_atom": 22.0, "magnetic_order": "none", "dimensions_of_bonding": 3, "is_polar": false, "nearest_neighbours_Å": {"Si–S": 2.13, "Ag–S": 2.51, "Sr–S": 3.15}, "neighbours": {"Ag": "4 S (2 at 2.51 and 2 at 2.71 Å) and 1 Ag at 3.10 Å [AgS₄, with angles of 92, 94, 134 and 164°]", "Sr": "8 S (4 at 3.15 and 4 at 3.27 Å) [SrS₈ triangular dodecahedron]", "Si": "4 S at 2.13 Å [SiS₄ tetrahedron]", "S": "1 Si at 2.13 Å, 2 Ag at 2.51 and 2.71 Å and 2 Sr at 3.15 and 3.27 Å"}, "shortest_distances_of_other_pairs_Å": {"Ag–Si": 3.71, "Ag–Sr": 3.76, "Sr–Si": 3.81}, "lowest_mixture_of_other_formulas": [{"formula": "Sr2SiS4", "space_group": "P2_1/m", "share_of_atoms": 0.438, "formation_energy_eV_per_atom": -1.819, "structure_is_from": "the Materials Project"}, {"formula": "Ag10Si3S11", "space_group": "P-1", "share_of_atoms": 0.429, "formation_energy_eV_per_atom": -0.4, "structure_is_from": "the Materials Project"}, {"formula": "Ag8SiS6", "space_group": "Pna2_1", "share_of_atoms": 0.134, "formation_energy_eV_per_atom": -0.295, "structure_is_from": "the Materials Project"}], "energy_above_that_mixture_meV_per_atom": -15}, "measured": ["Measured on Ag2SrSiS4 (tetragonal, I-42m): band gap 2.08 eV.", "Measured on Ag2SrSiS4 (tetragonal Ag2BaGeS4 type, I-42m): band gap 2.08 eV (powder, diffuse reflectance).", "Measured on Ag2SrSiS4 (tetragonal, I-42m): density 4.379 g/cm³ (X-ray density)."], "structure": {"cell": {"a": 6.747, "b": 6.841, "c": 7.626}, "sites": [["Ag", "4i", 0, 0, 0.2966], ["Sr", "2b", 0.5, 0, 0], ["Si", "2d", 0, 0.5, 0], ["S", "8k", 0.1827, 0.3164, 0.8422]], "relaxed_in": "r²SCAN", "before_relaxation": {"source": "a calculated one, made by putting other elements into a structure from the Materials Project or the Crystallography Open Database and relaxing it with the learned potential PET-OMat", "space_group": "I222", "cell": {"a": 6.766, "b": 6.862, "c": 7.733}, "sites": [["Ag", "4i", 0, 0, 0.2988], ["Sr", "2b", 0.5, 0, 0], ["Si", "2d", 0, 0.5, 0], ["S", "8k", 0.1834, 0.3169, 0.8423]]}}, "notes_on_the_results": {"notes": ["Through its 4 S, Ag shares edges with 4 Sr, and corners with 4 Ag (Ag–S–Ag 137°) and 4 Si. Through its 8 S, Sr shares edges with 8 Ag and 2 Si, and corners with 8 Sr and 4 Si. Through its 4 S, Si shares edges with 2 Sr, and corners with 8 Ag and 4 Sr.", "The formation energy is relative to fcc Ag, fcc Sr (ferromagnetic in r²SCAN, unlike the real metal; the moments lower that metal by about 8 meV per Sr atom), diamond Si and orthorhombic S₈.", "The relaxed crystal is itself among the listed phases, one from Alexandria.", "No moments survive from a start with parallel spins.", "The band gap is indirect, from the zone-boundary point k = (0, 0, 1) to Γ. The least direct gap lies at the zone-boundary point k = (0, 0, 1). Here k is in the reciprocal axes of the conventional cell."]}, "run_times": {"relaxation_and_ground_state": ["The learned potential PET-MAD, first guess at the structure, which DFT may not use (8 atoms): 10 s on 4 vCPUs (AMD EPYC).", "r²SCAN single point, 2 runs (8 atoms): 11 s (4×4×4 k-mesh, spin-polarised) and 12 s (6×6×6 k-mesh) on 4 vCPUs (AMD EPYC).", "r²SCAN relaxation (8 atoms, 4×4×4 k-mesh, 6 steps): 12 s on 4 vCPUs (AMD EPYC).", "r²SCAN single point with band energies, 2 runs (8 atoms, 4×4×4 k-mesh): 7 s (bands at 8 k-points) and 12 s (bands at 70 k-points) on 4 vCPUs (AMD EPYC).", "Together these used 4.3 vCPU-minutes."]}}